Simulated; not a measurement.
{"formula": "GaNb3O9", "space_group": "Pmc2_1", "property": "quasiparticle band gap", "method": {"name": "G₀W₀ from r²SCAN, without phonons or spin–orbit coupling, but for the values that name the coupling", "program": "dft", "known_error": "In our tests on 47 oxides of early transition metals, G₀W₀ from r²SCAN was nearly always too wide: by 0.3 eV on average against ten band gaps, and by 1.2 against 37 edges of absorption. With Ti, V or Cr that is probably partly because our basis is incomplete."}, "notes": ["For the gap with spin–orbit coupling, each band edge is moved as the coupling moves it in r²SCAN.", "Excitons absorb light below this gap: by some tens of meV in a covalent semiconductor, by up to several tenths of an eV in an oxide, and by 1 to 4 eV where molecular ions or separate groups, such as NO₂⁻ or VO₄³⁻, hold them.", "The DFT code gives the quasiparticle levels, and our own scripts extrapolate them in plane waves and k-points and interpolate them onto a denser mesh of k-points.", "Coordinates of k are in the reciprocal axes of the conventional cell."], "structure": {"cell": {"a": 8.649, "b": 4.851, "c": 7.482}, "sites": [["Ga", "2a", 0, 0.0274, 0], ["Nb", "2b", 0.5, 0.0114, 0.1856], ["Nb", "4c", 0.1914, 0.488, 0.7612], ["O", "2a", 0, 0.2435, 0.3108], ["O", "2a", 0, 0.2571, 0.6676], ["O", "2b", 0.5, 0.1556, 0.9682], ["O", "4c", 0.1582, 0.3023, 0.9905], ["O", "4c", 0.3234, 0.2374, 0.6535], ["O", "4c", 0.3394, 0.2557, 0.3012]], "relaxed_in": "r²SCAN", "starting_structure": "a calculated one from the Open Quantum Materials Database"}, "values": {"band_gap_eV": 4.26, "gap_type": "indirect, but nearly direct", "valence_top_at": "zone-boundary point k = (0, 0, 0.5)", "conduction_bottom_at": "Γ", "least_direct_gap_eV": 4.29, "least_direct_gap_at": "near k = (0, 0, 0.33)", "numerical_error_eV": 0.07, "quasiparticle_weight_at_valence_top": 0.74, "quasiparticle_weight_at_conduction_bottom": 0.79, "gap_between_the_same_states_in_r²SCAN_eV": 3.06, "gap_between_the_same_states_with_bare_exchange_eV": 13.4, "band_gap_with_spin_orbit_eV": 4.26, "least_direct_gap_with_spin_orbit_eV": 4.29}, "ground_state": {"method": "r²SCAN", "program": "dft", "energy_above_hull_meV_per_atom": 90, "band_gap_eV": 3.06, "magnetic_order": "none"}, "notes_on_the_results": {"notes": ["Other k-points, in another valley or along a flat band, lie so near an edge in energy that whether the gap is direct is too close to tell. Taken at face value, the valence band is 0.03 eV lower at a point near k = (0, 0, 0.19) than at the zone-boundary point k = (0, 0, 0.5), and the conduction band is 0.02 eV higher at a point near k = (0, 0, 0.32) than at Γ.", "On 24 k-points, with the screening and the empty bands cut off at 100 eV, G₀W₀'s gap is an unconverged 4.02 eV. Extrapolating the mesh, from 12 and 24 points, changes that by −0.01 eV. Extrapolating the basis, by runs with harder PAW files and cutoffs of up to 260 eV on a coarser mesh, and by a remainder that is fitted to higher cutoffs in small cells, changes it by +0.25 eV. The numerical error is about ±0.07 eV, mostly from the basis.", "Spin–orbit coupling changes r²SCAN's gap by under 0.02 eV.", "The remaining notes are on the crystal's structure and ground state.", "The crystal's relaxation began in space group P2_1 with 26 atoms in the primitive cell, and ended within 0.03 Å of the higher symmetry of space group Pmc2_1."]}, "run_times": {"this_property": ["G₀W₀@r²SCAN quasiparticle energies with their ground state, 3 runs (26 atoms): from 47 s (12 k-points, 819 bands, 100 eV screening cutoff) to 1.7 min (2 k-points, 3,103 bands, 260 eV screening cutoff) on 16 vCPUs, summing to 4.1 min.", "G₀W₀@r²SCAN quasiparticle energies with their ground state, 3 runs (26 atoms, 2 k-points): from 41 s (819 bands, 100 eV screening cutoff) to 2.4 min (1,625 bands, 165 eV screening cutoff) on 4 vCPUs (Intel Xeon), summing to 4.0 min.", "r²SCAN single point with band energies, 2 runs (26 atoms, 36 k-points): 24 s (bands at 1 k-point) and 39 s (bands at 11 k-points) on 4 vCPUs (Intel Xeon).", "r²SCAN+SOC single point with band energies (26 atoms, 36 k-points, with a search for the band edges over many further k-points): 49 s on 16 vCPUs (Intel Xeon).", "Together these used 99 vCPU-minutes."]}}